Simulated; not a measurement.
{"material": "amorphous SiO₂/largely crystalline HfO₂ with an oxide layer of Ca, at 3.6×10¹⁴ cations/cm²", "family": "thinner and thicker dipole layers between amorphous silica and largely crystalline hafnia", "design": {"dopant": "Ca", "codopant": null, "share": 50, "cations": 4}, "added_cations_1e14_per_cm2": {"Ca": 3.63}, "method": "Learned potentials made this structure. NEP89 quenched the two films, and PET-MAD relaxed them, and then, with every mass set to 25 u, melted the middle of the stack at 5000 K, held it at 3200 K for 4.5 ps, cooled it to 1400 K in 9 ps and then to 100 K, and relaxed it. r²SCAN at 500 eV (PAW, Γ point, dipole correction) then relaxed it for up to 12 steps, towards 0.12 eV/Å. Atoms tagged 0 stayed where the potentials put them, and those tagged 2 moved as one body. The undoped stacks' and crystalline oxides' values were calculated beforehand in the DFT code, with the same PAW files. A threshold shift is the vacuum step of a blank, which is the same stack with a layer of HfO₂, less this stack's. The blank's layer has as many cations as this one. What HSE06 adds to the blank is taken from a blank with eight. No cell was tested for whether bonds still join the silica to the hafnia.", "check_against_measurements": "At this dose the method failed its check. With La, Al and Y, mean shifts from the blank were 0.165 V off, where predicting no shift gives 0.166, though the three came out in the measured order. From the stack with no layer, which wasn't the check's zero, they were 0.05 V off. The measured values were interpolated or scaled from other doses, and the other elements and quantities are unchecked at this one. No measured shift was compared for Ca.", "limits": "There is no silicon channel, gate metal or fixed charge, and the layer was put at the interface by hand. The potentials have no explicit long-range electrostatics. PET-MAD's energies favour large dipoles more than r²SCAN's do, so it probably exaggerates differences between layers. The slab's free faces can set its gap. The melt's height is fixed by an assumed volume for each oxide, which the added thickness mostly repeats.", "note": "This is one small glass. Its step scatters from glass to glass by 0.6 to 1.2 V, depending on the layer, so only the mean of many is a prediction. A state's shares are as the DFT code divides it among the atoms, and another division would give other shares.", "zero_of_the_shifts": "The blank only adds HfO₂ to HfO₂, which should shift nothing, yet its vacuum step lies 0.21 ± 0.05 V from that of the stack with no layer, for an unknown cause. So the zero of these shifts is unsure by about that much, and those from the blank were mostly more negative than the measured ones.", "threshold_shift_of_all_cells_V": {"mean": -0.455, "standard_error": 0.08, "cells": 128, "mean_from_the_stack_with_no_layer": -0.241}, "r2SCAN": {"vacuum_step_hafnia_less_silica_eV": -0.176, "slab_gap_eV": 4.185, "highest_filled_state_shares": {"O": 0.94, "Si": 0.02, "Hf": 0.01, "Ca": 0.02}, "lowest_empty_state_shares": {"O": 0.71, "Si": 0.24, "Hf": 0.04, "Ca": 0.02}, "threshold_shift_V": -1.2, "largest_force_left_eV_per_angstrom": 0.076, "dopants": {"Ca": {"effective_coordination_number": 5.15, "oxygen_bond_angstrom": 2.389, "share_of_its_oxygens_on_Si": 0.59, "share_of_its_oxygens_on_Hf": 0.71}}, "Si_O_Si_bridges": 42, "oxygens_on_one_Si": 11, "O_O_bonds": 0}, "structure_from_the_learned_potentials": {"cell_angstrom": [10.5, 10.5, 28.0], "elements": "O O O O Si O O Si O O O Si O O Si O O Si O O O O O O O O O O Si O Si O Si O O Si O Si O O O O Si O Si O O Si O O Si Si Si O O Si O O O O O Si Si O Si Si O Si Si Si O O O O O O O O O O Hf Hf Hf Hf Hf O Hf O O Hf Hf O O O O O O O O Hf O O O Hf Hf O Hf O O Hf Hf O Hf O O Hf O O O O O O Hf O O Hf Hf Hf O O Hf Hf Hf O Hf O O O O O O O O O O Ca Ca O O Ca O Ca", "tags": "01000010101100001000110010110110011101110110101010101000111111100011011021212121222121112212122222112212122111122221211112211211211122221111122111111111", "positions_angstrom": [[1.927, 1.31, 7.869], [5.689, 7.167, 12.034], [3.949, 4.829, 6.097], [0.362, 1.265, 5.748], [1.901, 1.433, 6.236], [4.692, 8.739, 5.613], [2.77, 6.514, 11.572], [2.369, 4.428, 6.227], [0.794, 1.243, 12.564], [0.579, 6.617, 7.671], [9.648, 6.96, 13.007], [2.834, 4.96, 11.988], [9.398, 4.539, 7.448], [5.057, 4.369, 8.298], [8.849, 8.543, 6.293], [2.846, 0.21, 5.721], [8.74, 7.809, 15.339], [0.757, 1.27, 8.985], [10.086, 7.746, 5.572], [2.122, 8.178, 6.092], [9.367, 9.642, 12.76], [9.4, 3.27, 11.76], [7.41, 8.107, 5.66], [7.438, 3.297, 8.674], [5.427, 2.565, 10.084], [5.612, 6.641, 6.907], [4.977, 7.786, 9.635], [1.166, 8.51, 12.298], [5.364, 5.053, 6.867], [1.248, 4.416, 12.103], [4.33, 2.66, 11.251], [6.166, 9.104, 7.731], [8.04, 3.655, 7.197], [3.227, 1.438, 11.286], [0.043, 4.908, 9.78], [8.546, 8.294, 9.478], [9.86, 1.13, 8.18], [10.062, 8.29, 12.154], [7.552, 1.266, 11.249], [0.913, 2.485, 10.192], [2.357, 2.89, 5.674], [7.88, 9.723, 9.806], [6.02, 6.807, 10.47], [6.804, 4.389, 6.386], [1.661, 1.174, 11.274], [1.598, 4.3, 7.683], [3.725, 8.849, 12.432], [5.981, 8.136, 6.424], [6.284, 9.71, 12.056], [1.528, 5.65, 5.473], [6.764, 10.489, 10.708], [9.491, 1.085, 6.593], [6.088, 3.865, 9.415], [8.904, 10.156, 6.142], [3.611, 9.394, 7.919], [0.962, 7.053, 6.154], [3.538, 4.672, 13.399], [9.774, 8.124, 10.532], [7.489, 7.146, 9.892], [1.143, 0.146, 10.099], [6.105, 5.158, 10.429], [5.308, 8.63, 12.713], [2.534, 7.738, 12.691], [8.875, 8.168, 7.867], [4.966, 9.235, 8.81], [0.256, 5.11, 8.186], [2.576, 7.072, 14.134], [0.168, 3.862, 11.013], [3.306, 9.262, 6.32], [8.711, 6.537, 14.376], [5.384, 10.453, 9.787], [8.444, 2.309, 6.373], [2.47, 6.593, 22.465], [8.621, 1.657, 14.13], [2.466, 1.344, 22.468], [5.13, 1.017, 14.836], [5.968, 9.034, 22.524], [9.938, 2.417, 17.379], [4.215, 1.384, 20.514], [9.521, 7.912, 18.26], [9.469, 5.222, 20.994], [4.218, 2.637, 22.098], [0.719, 7.886, 22.096], [9.187, 1.164, 12.441], [7.717, 7.886, 22.095], [4.289, 5.535, 16.743], [9.446, 4.382, 17.079], [2.293, 2.364, 18.267], [7.717, 1.386, 20.513], [0.718, 2.636, 22.096], [0.652, 1.19, 18.291], [2.469, 9.034, 22.527], [2.305, 10.411, 18.962], [0.72, 4.108, 20.708], [0.714, 1.385, 20.512], [2.468, 3.785, 22.525], [9.467, 6.59, 22.466], [7.715, 6.636, 20.511], [5.871, 3.971, 15.13], [0.858, 8.635, 18.464], [5.966, 6.593, 22.466], [9.468, 3.782, 22.519], [0.586, 10.057, 17.061], [2.47, 10.472, 20.999], [6.051, 4.29, 17.193], [5.968, 1.344, 22.468], [5.968, 5.222, 20.995], [5.967, 0.52, 18.89], [7.531, 3.028, 17.616], [7.807, 6.894, 18.362], [4.034, 1.098, 18.372], [7.718, 9.359, 20.708], [5.968, 10.473, 20.998], [9.469, 9.03, 22.519], [5.969, 3.784, 22.522], [7.758, 1.175, 18.27], [4.216, 6.634, 20.509], [7.297, 5.966, 13.865], [7.652, 5.565, 16.838], [2.703, 3.305, 15.417], [5.937, 5.38, 18.899], [4.218, 4.107, 20.708], [4.218, 7.884, 22.096], [7.459, 0.068, 16.602], [5.107, 2.688, 12.633], [7.718, 2.637, 22.096], [5.689, 9.974, 15.821], [4.4, 2.83, 14.518], [4.218, 9.357, 20.709], [2.837, 5.266, 18.922], [2.701, 4.084, 17.329], [4.222, 6.813, 18.376], [9.47, 10.472, 20.996], [0.722, 9.358, 20.709], [2.468, 5.222, 20.996], [7.718, 4.109, 20.707], [5.998, 7.803, 17.914], [3.475, 3.999, 10.863], [4.204, 10.205, 17.015], [9.434, 0.214, 18.95], [0.903, 4.805, 16.828], [9.468, 1.34, 22.468], [0.717, 6.633, 20.511], [9.246, 5.259, 18.832], [2.507, 7.754, 17.993], [1.325, 5.179, 14.598], [9.349, 9.89, 15.408], [9.485, 5.126, 14.959], [5.535, 8.545, 14.325], [7.707, 3.785, 13.631], [4.634, 2.818, 17.442], [5.071, 6.178, 14.483]]}, "structure_after_r2SCAN": {"cell_angstrom": [10.5, 10.5, 28.0], "elements": "O O O O Si O O Si O O O Si O O Si O O Si O O O O O O O O O O Si O Si O Si O O Si O Si O O O O Si O Si O O Si O O Si Si Si O O Si O O O O O Si Si O Si Si O Si Si Si O O O O O O O O O O Hf Hf Hf Hf Hf O Hf O O Hf Hf O O O O O O O O Hf O O O Hf Hf O Hf O O Hf Hf O Hf O O Hf O O O O O O Hf O O Hf Hf Hf O O Hf Hf Hf O Hf O O O O O O O O O O Ca Ca O O Ca O Ca", "tags": "01000010101100001000110010110110011101110110101010101000111111100011011021212121222121112212122222112212122111122221211112211211211122221111122111111111", "positions_angstrom": [[1.927, 1.31, 7.869], [5.652, 7.218, 11.991], [3.949, 4.829, 6.097], [0.362, 1.265, 5.748], [1.901, 1.433, 6.236], [4.692, 8.739, 5.613], [2.794, 6.477, 11.472], [2.369, 4.428, 6.227], [0.823, 1.204, 12.554], [0.579, 6.617, 7.671], [9.622, 6.903, 12.903], [2.843, 4.93, 11.934], [9.398, 4.539, 7.448], [5.057, 4.369, 8.298], [8.849, 8.543, 6.293], [2.846, 0.21, 5.721], [8.552, 7.766, 15.135], [0.757, 1.27, 8.985], [10.086, 7.746, 5.572], [2.122, 8.178, 6.092], [9.346, 9.603, 12.646], [9.41, 3.224, 11.724], [7.41, 8.107, 5.66], [7.438, 3.297, 8.674], [5.45, 2.559, 10.114], [5.612, 6.641, 6.907], [4.952, 7.774, 9.596], [1.14, 8.458, 12.158], [5.364, 5.053, 6.867], [1.241, 4.415, 12.061], [4.308, 2.592, 11.248], [6.166, 9.104, 7.731], [8.04, 3.655, 7.197], [3.231, 1.348, 11.182], [0.031, 4.89, 9.768], [8.505, 8.261, 9.458], [9.86, 1.13, 8.18], [10.04, 8.244, 12.067], [7.558, 1.261, 11.227], [0.923, 2.467, 10.18], [2.357, 2.89, 5.674], [7.842, 9.676, 9.834], [5.986, 6.803, 10.451], [6.804, 4.389, 6.386], [1.672, 1.095, 11.258], [1.598, 4.3, 7.683], [3.668, 8.854, 12.342], [5.981, 8.136, 6.424], [6.233, 9.754, 12.085], [1.528, 5.65, 5.473], [6.748, 10.483, 10.725], [9.491, 1.085, 6.593], [6.081, 3.86, 9.424], [8.904, 10.156, 6.142], [3.611, 9.394, 7.919], [0.962, 7.053, 6.154], [3.552, 4.654, 13.326], [9.754, 8.05, 10.458], [7.446, 7.099, 9.823], [1.106, 0.113, 10.072], [6.065, 5.152, 10.44], [5.24, 8.66, 12.695], [2.506, 7.709, 12.574], [8.875, 8.168, 7.867], [4.966, 9.235, 8.81], [0.256, 5.11, 8.186], [2.502, 7.042, 14.012], [0.17, 3.834, 10.987], [3.306, 9.262, 6.32], [8.57, 6.49, 14.184], [5.382, 10.451, 9.783], [8.444, 2.309, 6.373], [2.168, 6.747, 22.272], [8.601, 1.584, 14.072], [2.164, 1.498, 22.275], [4.958, 0.922, 14.952], [5.666, 9.187, 22.331], [9.678, 2.535, 17.167], [3.913, 1.537, 20.321], [9.193, 8.063, 18.071], [9.167, 5.376, 20.801], [3.916, 2.79, 21.905], [0.418, 8.039, 21.903], [9.21, 1.136, 12.392], [7.415, 8.04, 21.903], [4.045, 5.59, 16.566], [9.218, 4.489, 16.904], [2.035, 2.454, 18.09], [7.416, 1.54, 20.32], [0.417, 2.789, 21.904], [0.372, 1.302, 18.086], [2.167, 9.187, 22.335], [1.984, 10.515, 18.783], [0.418, 4.261, 20.515], [0.412, 1.538, 20.319], [2.167, 3.938, 22.333], [9.165, 6.744, 22.273], [7.414, 6.789, 20.318], [5.749, 3.953, 15.041], [0.558, 8.75, 18.317], [5.665, 6.746, 22.273], [9.167, 3.935, 22.326], [0.303, 10.151, 16.886], [2.169, 10.626, 20.806], [5.816, 4.366, 17.062], [5.666, 1.497, 22.275], [5.666, 5.376, 20.802], [5.677, 0.603, 18.692], [7.275, 3.119, 17.524], [7.522, 7.0, 18.147], [3.737, 1.156, 18.176], [7.416, 9.512, 20.515], [5.666, 10.626, 20.805], [9.167, 9.184, 22.326], [5.667, 3.938, 22.33], [7.484, 1.253, 18.107], [3.914, 6.787, 20.316], [7.203, 5.881, 13.605], [7.382, 5.65, 16.636], [2.493, 3.323, 15.255], [5.675, 5.601, 18.698], [3.916, 4.26, 20.516], [3.916, 8.038, 21.903], [7.253, 0.038, 16.524], [5.013, 2.55, 12.668], [7.417, 2.79, 21.904], [5.466, 9.775, 15.958], [4.273, 2.725, 14.566], [3.916, 9.51, 20.516], [2.588, 5.376, 18.717], [2.466, 4.149, 17.14], [3.906, 6.91, 18.156], [9.168, 10.625, 20.803], [0.42, 9.512, 20.516], [2.167, 5.375, 20.803], [7.416, 4.262, 20.514], [5.701, 7.989, 17.494], [3.443, 3.915, 10.83], [3.851, 10.162, 16.958], [9.167, 0.343, 18.769], [0.678, 4.891, 16.668], [9.167, 1.493, 22.276], [0.415, 6.786, 20.318], [8.955, 5.414, 18.636], [2.187, 7.844, 17.835], [1.146, 5.191, 14.432], [9.1, 9.876, 15.305], [9.299, 5.09, 14.819], [5.407, 8.517, 14.302], [7.531, 3.683, 13.537], [4.384, 2.864, 17.196], [4.997, 6.144, 14.358]]}, "run_times": ["melt and quench of 2 cells with the learned potential PET-MAD, 64 runs (152 atoms): 1,801 to 5,402 s each on 4 vCPUs (AMD EPYC, Intel Xeon).", "r²SCAN relaxation, 128 runs (152 atoms): 85 to 883 s each on 16 vCPUs (AMD EPYC, Intel Xeon).", "HSE06 single point, 4 runs (152 atoms): 352 to 643 s each on 16 vCPUs (AMD EPYC, Intel Xeon)."]}